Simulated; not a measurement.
{"formula": "Li2MgGeO4", "space_group": "Pmn2_1", "property": "effective masses", "method": {"name": "r²SCAN without spin–orbit coupling or phonons, as the bare bands' conductivity masses, averaged over each edge's carriers at 300 K", "program": "The DFT code and BoltzTraP2 26.3.1", "known_error": "We have no test on bands as narrow as its holes', whose masses depend strongly on the functional, and whose real carriers often hop as small polarons, while in our tests the electrons' masses of 12 semiconductors were 8% off HSE06's."}, "notes": ["A carrier's mass is the harmonic mean over directions.", "The distance to the next band is the least at one k-point, among the states within 0.1 eV of the edge.", "Coordinates of k are in the reciprocal axes of the conventional cell.", "The remaining notes are on the crystal's structure and ground state.", "The gap in r²SCAN is typically 20 to 30% too narrow, by our tests."], "caution": "Some of these results are doubtful; see the notes after them.", "structure": {"cell": {"a": 6.305, "b": 5.464, "c": 4.982}, "sites": [["Li", "4b", 0.2491, 0.1672, 0], ["Mg", "2a", 0, 0.332, 0.4996], ["Ge", "2a", 0, 0.6736, 0.0073], ["O", "2a", 0, 0.3666, 0.8953], ["O", "2a", 0, 0.6695, 0.3609], ["O", "4b", 0.2307, 0.8238, 0.8951]], "relaxed_in": "r²SCAN", "starting_structure": "a calculated one from the Materials Project"}, "values": {"electron_mass_mₑ": 0.46, "electron_masses_by_direction_mₑ": {"along a": 0.43, "along c": 0.46, "along b": 0.48}, "electron_density_of_states_mass_mₑ": 0.45, "effective_density_of_conduction_states_at_300_K_per_cm3": 7.6e+18, "conduction_bottom_at": "Γ", "distance_to_the_next_conduction_band_eV": 2.67, "hole_mass_mₑ": 4.7, "hole_masses_by_direction_mₑ": {"along a": 2.5, "along c": 5.2, "along b": 24}, "hole_density_of_states_mass_mₑ": 5.7, "effective_density_of_valence_states_at_300_K_per_cm3": 3.4e+20, "valence_top_at": "zone-boundary point k = (0, 0.5, 0)", "distance_to_the_next_valence_band_eV": 0.0}, "ground_state": {"method": "r²SCAN", "program": "dft", "energy_above_hull_meV_per_atom": 0, "magnetic_order": "none"}, "notes_on_the_results": {"notes": ["HSE06 puts the valence top at Γ, so the holes' masses may differ from these."]}, "run_times": {"this_property": ["r²SCAN single point with band energies, 2 runs (16 atoms, 54 k-points): 15 s (bands at 29 k-points) and 21 s (bands at 63 k-points) on 4 vCPUs.", "r²SCAN single point with band energies, 4 runs (16 atoms, 54 k-points): from 10 s (bands at 168 k-points) to 21 s (bands at 320 k-points) on 16 vCPUs (AMD EPYC), summing to 59 s.", "BoltzTraP2, band interpolation and Boltzmann transport (16 atoms, 7 bands, 505 irreducible k-points): 21 s on 4 vCPUs (AMD EPYC).", "Together these used 20 vCPU-minutes."]}}